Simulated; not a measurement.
{"formula": "FeGa2O4", "space_group": "I4_1/amd", "property": "effective masses", "method": {"name": "r²SCAN+U without spin–orbit coupling or phonons, as the bare bands' conductivity masses, averaged over each edge's carriers at 300 K", "program": "The DFT code and BoltzTraP2 26.3.1"}, "notes": ["A carrier's mass is the harmonic mean over directions.", "The distance to the next band is the least at one k-point, among the states within 0.1 eV of the edge.", "The moments are held in their order, which a real crystal may have lost at 300 K. Another order, even of nearly the same energy, can halve or double a heavy mass.", "These masses can depend strongly on the U, and with the same U two codes differed by a quarter in one of our tests. Real carriers in such a crystal may hop as small polarons, which are left out.", "Coordinates of k are in the reciprocal axes of the conventional cell.", "The remaining notes are on the crystal's structure and ground state.", "In our tests on oxides, the gap in r²SCAN with a U missed measured ones by 0.5 eV on average, and was about as often too wide as too narrow.", "r²SCAN+U can choose the wrong magnetic order, or give one to a crystal that really has none.", "With a U, an order of the d orbitals can distort a crystal far more than it really does."], "caution": "Some of these results are doubtful; see the notes after them.", "structure": {"origin_choice": 2, "cell": {"a": 5.885, "c": 8.552}, "sites": [["Fe", "4a", 0, 0.75, 0.125], ["Ga", "8d", 0, 0, 0.5], ["O", "16h", 0, 0.0232, 0.2659]], "relaxed_in": "r²SCAN+U (U = 2.5 eV on Fe)", "starting_structure": "a guess, made by putting other elements into another crystal's structure, and relaxing or resizing it with learned potentials"}, "values": {"electron_mass_mₑ": 0.3, "electron_density_of_states_mass_mₑ": 0.3, "effective_density_of_conduction_states_at_300_K_per_cm3": 4.1e+18, "conduction_bottom_at": "Γ", "distance_to_the_next_conduction_band_of_its_spin_eV": 1.58, "hole_mass_mₑ": 3.9, "hole_masses_by_direction_mₑ": {"in the ab plane": 3.7, "along c": 4.3}, "hole_density_of_states_mass_mₑ": 3.5, "effective_density_of_valence_states_at_300_K_per_cm3": 1.6e+20, "valence_top_at": "zone-boundary point k = (0, 0, 1)", "distance_to_the_next_valence_band_of_its_spin_eV": 1.58}, "ground_state": {"method": "r²SCAN+U", "program": "dft", "energy_above_hull_meV_per_atom": 0, "magnetic_order": "antiferromagnetic"}, "notes_on_the_results": {"notes": ["The remaining notes are on the crystal's structure and ground state.", "The crystal's relaxation began in space group Fd-3m with 14 atoms in the primitive cell, and didn't keep that symmetry.", "The lowest calculated mixture of competing phases rests on the fitted energy of Fe, with which that metal's compounds are usually off by 0.1 eV for each of its atoms, and seldom by over 0.3. Alloys and other metal-rich compounds of Fe are left out in r²SCAN+U, and one of them might lower the mixture."], "on_the_method": {"known_error": "We have no test on magnets or on bands as narrow as its holes', whose masses depend strongly on the functional and the U, and whose real carriers often hop as small polarons."}}, "run_times": {"this_property": ["r²SCAN+U single point with band energies, 6 runs (14 atoms, 245 k-points, spin-polarised): from 9 s (bands at 46 k-points) to 43 s (bands at 320 k-points) on 16 vCPUs, summing to 2.4 min.", "BoltzTraP2, band interpolation and Boltzmann transport (14 atoms, 4 bands, 184 irreducible k-points): 10 s on 4 vCPUs (Intel Xeon).", "Together these used 39 vCPU-minutes."]}}